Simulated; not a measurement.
{"formula": "WO3", "space_group": "P6/mmm", "property": "refractive index and optical absorption", "method": {"name": "r²SCAN by independent particles, moved to HSE06's gap, without excitons, local fields, phonons or spin–orbit coupling", "program": "dft", "known_error": "In our tests on 54 crystals with direct gaps over 1.2 eV, it missed the refractive index measured below the gap by 3% on average, while Abbe numbers were about a quarter too high, and absorption near the edge was often only half the measured."}, "notes": ["If p, d or f levels of W form a band edge, spin–orbit coupling mixes them, which can brighten a weak or forbidden transition, though not one that parity forbids, and can shrink the spread between polarisations.", "The onsets share the error of HSE06's gap. In our tests on 150 semiconductors to which it gave 1 to 4 eV, HSE06 missed the measured gap by 0.3 eV on average, and was up to about 1 eV too narrow in ionic ones."], "caution": "The crystal's structure or ground state is in some doubt; see the notes after the results.", "structure": {"cell": {"a": 7.381, "c": 3.797}, "sites": [["W", "3f", 0.5, 0, 0], ["O", "3g", 0.5, 0, 0.5], ["O", "6l", 0.2142, 0.4284, 0]], "relaxed_in": "r²SCAN", "starting_structure": "a calculated one from the Materials Project"}, "values": {"refractive_index_at_long_wavelengths": 2.44, "electronic_permittivity": 5.94, "refractive_index_at_589_nm": 2.68, "refractive_index_at_589_nm_by_polarisation": {"across c": 2.63, "along c": 2.79}, "birefringence_at_long_wavelengths": 0.075, "birefringence_at_589_nm": 0.16, "abbe_number": null, "onset_of_direct_absorption_at_1_per_μm_eV": 2.85, "onset_above_band_gap_eV": 1.1, "onset_of_direct_absorption_at_10_per_μm_eV": 2.91, "direct_absorption_at_589_nm_per_μm": 0, "efficiency_of_an_ideal_solar_cell_0.5_μm_thick_by_direct_absorption_percent": 4.5}, "measured": ["Measured on WO3 (P21/c): electronic permittivity 5 (300 K).", "Measured on WO3 (P21/c): refractive index 2.3.", "Measured on WO3 (P21/c): refractive index 2.5 (single crystal, 298 K, mean of principal indices, modified Chaulnes method).", "Measured on WO3 (P21/c): size of the birefringence 0.42 (single crystal, 298 K, maximum birefringence, modified Chaulnes method)."], "ground_state": {"method": "r²SCAN", "program": "dft", "energy_above_hull_meV_per_atom": 48, "magnetic_order": "none"}, "notes_on_the_results": {"notes": ["Every transition is moved up by 0.78 eV, which makes the least direct gap 2.53 eV, as in HSE06. The band gap in HSE06 is 1.75 eV, and without phonons nothing is absorbed between the two.", "The transition across r²SCAN's least direct gap, at M, is weak: its Kane energy 2|p|²/m is 0.03 eV, as a mean over polarisations (0.00 across c and 0.09 along c). The first transition at that point whose mean Kane energy is 1 eV or more lies 0.40 eV higher.", "Direct absorption that is under 1 per μm, but can still matter in a thick piece, begins at the least direct gap of 2.53 eV.", "Some polarisation reaches 1 per μm at 2.71 eV, and at 2.88 eV all of them do, a spread of 0.17 eV. By axis, it is first reached at 2.88 eV across c and 2.71 eV along c.", "Up to 10 eV, the mean ε₂, smoothed, has peaks of 5.6 at 3.2 eV, 12 at 4.8 eV and 1.5 at 8.6 eV.", "The mean index rises by 0.2915 from 656 to 486 nm, for an Abbe number of 5.8, which doesn't count, since the crystal absorbs at or near those wavelengths.", "Sunlight (AM1.5G) offers 21.0 mA/cm² above the band gap of 1.75 eV, of which a film 500 nm thick on a mirror, with no reflection at its front, absorbs 3.5 by direct transitions. With only the radiative loss of a perfect absorber with that gap, a film's efficiency would be 4.5%. With so indirect a gap a real film also absorbs with a phonon's help, as silicon does, and could be far more efficient.", "Spin–orbit coupling, which is left out, narrows the band gap by 0.06 eV, but hardly changes the least direct one.", "The remaining notes are on the crystal's structure and ground state.", "The crystal lies 48 meV per atom above another structure of this formula, a measured one (COD 2106293) in space group P-1.", "At its size, the gap in r²SCAN is typically 20 to 40% too narrow, by our tests, and can be under half the real one."]}, "run_times": {"this_property": ["HSE06 single point with band energies (12 atoms, 112 k-points, bands at 1 k-point): 26 s on 16 vCPUs (AMD EPYC).", "r²SCAN single point with independent-particle optics, 2 runs (12 atoms, 225 k-points): 9 s (1 k-point for the optics, 33 empty bands) and 2.4 min (54 empty bands) on 4 vCPUs (AMD EPYC).", "Together these used 17 vCPU-minutes."]}}